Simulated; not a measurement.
{"formula": "Ag2In2SiSe6", "space_group": "Cc", "property": "piezoelectric response", "method": {"name": "r²SCAN+rVV10, from the Berry phases and stresses of strained cells, the Born charges and the vibrations at Γ, at 0 K, with the response to a field in r²SCAN", "program": "dft", "known_error": "In our tests of r²SCAN on three crystals like wurtzite, d₃₃ was 2 to 20% from the measured one, and a soft crystal's coefficients, or those whose electrons' and atoms' parts largely cancel, can be much further off."}, "notes": ["The coefficients are the independent ones of one domain, in Voigt's notation, with x along a and y in the plane of a and b. e is for a held strain, and d for a free crystal. Both change sign in the inverted crystal.", "The remaining notes are on the crystal's structure and ground state.", "r²SCAN+rVV10 puts Cu's and Ag's filled d levels too high, so such a compound's gap is typically 0.6 to 1.1 eV too narrow, and can close."], "structure": {"cell": {"a": 12.702, "b": 7.45, "c": 12.642, "beta": 109.45}, "sites": [["Ag", "4a", 0, 0.0918, 0], ["Ag", "4a", 0.2013, 0.2931, 0.6633], ["In", "4a", 0.0198, 0.4047, 0.3087], ["In", "4a", 0.3376, 0.0598, 0.0079], ["Si", "4a", 0.2723, 0.2356, 0.25], ["Se", "4a", 0.0107, 0.2617, 0.494], ["Se", "4a", 0.1962, 0.0058, 0.8043], ["Se", "4a", 0.1976, 0.2674, 0.0619], ["Se", "4a", 0.2285, 0.4796, 0.335], ["Se", "4a", 0.392, 0.2391, 0.6214], ["Se", "4a", 0.4598, 0.2466, 0.2946]], "relaxed_in": "r²SCAN+rVV10", "starting_structure": "a calculated one from the Materials Project"}, "values": {"largest_longitudinal_e_C_per_m2": 0.38, "largest_longitudinal_d_pC_per_N": 9.0, "largest_shear_d_pC_per_N": 13.1, "size_of_hydrostatic_d_pC_per_N": 2.8, "largest_longitudinal_g_mV_m_per_N": 86.2, "largest_thickness_coupling_k2_percent": 2.3, "largest_shear_thickness_coupling_k2_percent": 2.3, "largest_clamped_film_e31f_C_per_m2": 0.23, "largest_harvesting_figure_GPa": 0.51, "e_C_per_m2": {"e11": 0.04, "e12": -0.05, "e13": -0.14, "e15": 0.0, "e24": 0.11, "e26": -0.12, "e31": -0.02, "e32": 0.08, "e33": -0.31, "e35": -0.12}, "d_pC_per_N": {"d11": 1.8, "d12": -0.6, "d13": -2.5, "d15": 0.1, "d24": 5.1, "d26": -6.0, "d31": -0.8, "d32": 5.7, "d33": -7.3, "d35": -7.3}, "elastic_constants_GPa": {"C11": 63.7, "C12": 28.7, "C13": 20.2, "C22": 51.9, "C23": 26.4, "C33": 62.9, "C44": 16.8, "C55": 18.1, "C66": 17.1, "C15": -1.7, "C25": 0.0, "C35": -1.7, "C46": -3.6}}, "ground_state": {"method": "r²SCAN+rVV10", "program": "dft", "energy_above_hull_meV_per_atom": 0, "magnetic_order": "none"}, "notes_on_the_results": {"notes": ["The longitudinal e is largest in size along (x, y, z) = (0.30, 0.00, 0.95), at −0.38 C/m². Of that, +0.35 comes from the electrons with the atoms held, and −0.73 from the atoms' shifts.", "A plate's most nearly longitudinal thickness vibration has a coupling k² of up to 2.3%, with the plate's normal along (x, y, z) = (0.35, 0.00, 0.94). Along it, the static permittivity with the cell held is 11.4, and the stiffness against stretching is 59 GPa. A shear thickness vibration's k² is up to 2.3%, with the normal along (x, y, z) = (0.19, 0.59, 0.78). Its motion is along (x, y, z) = (−0.26, 0.82, −0.51), with an e of 0.18 C/m² in size and a stiffness at zero field of 14.7 GPa. The static permittivity along that normal is 10.9.", "In a film that its substrate holds in the plane, the transverse coefficient e₃₁,f, which is the charge on its faces for a stretch in the plane, is up to 0.23 C/m² in size, with the film's normal along (x, y, z) = (0.21, 0.00, 0.98). With that normal, e₃₁,f is +0.23 C/m² for a stretch along (x, y, z) = (0.00, 1.00, 0.00), against +0.15 for one across that. Of the +0.23, −0.33 comes from the electrons with the atoms held, and +0.56 from the atoms' shifts. The harvesting figure e₃₁,f²/ε is up to 0.51 GPa, with the normal along (x, y, z) = (0.22, 0.00, 0.98), where the film's relative permittivity is 11.8.", "In size, the largest longitudinal d is 9.0 pC/N, along (x, y, z) = (0.32, 0.00, 0.95). The largest voltage coefficient g of a plate with electrodes on its faces, which is d over the free crystal's permittivity, both along its normal, is 86.2 mV m/N, along (x, y, z) = (0.33, 0.00, 0.94). The largest shear coefficient of any cut is 13.1 pC/N in size, with the field along (x, y, z) = (0.00, 0.53, 0.85), and the shear in a plane that contains the field. The hydrostatic coefficient, which is the polarisation that an equal pressure on all sides gives, is 2.8 pC/N in size."]}, "run_times": {"this_property": ["r²SCAN+rVV10 finite-difference Γ-point phonons with their ground state (22 atoms, 48 k-points): 38 s on one H100 GPU.", "r²SCAN DFPT permittivity and Born charges with their ground state (22 atoms, 48 k-points, 216-point k-mesh for the density and further k-points of its own for the field's response): 16 s on one H100 GPU.", "r²SCAN+rVV10 single point with Berry-phase polarisation, 9 runs (22 atoms, 144 k-points): 2.1 to 6.5 min each on 4 vCPUs, summing to 32 min.", "Together these used 2.1 vCPU-hours and 54 s of an H100."]}}